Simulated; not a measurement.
{"formula": "Ge4SeS3", "space_group": "P-1", "property": "a dopant's or impurity's charge states, levels and formation energy", "of": {"defect": "V on Ge's site", "site": ["Ge", "2i", 0.3783, 0.2491, 0.8775]}, "series": ["Guests on Ge's site in Ge4SeS3 (P-1)", "V on Ge's site in different crystals"], "results": {"r²SCAN+rVV10": {"method": {"name": "r²SCAN+rVV10 supercell at one k-point, searched from several starting structures in PBEsol, corrected for its size, and set against HSE06's band edges, with the energies of the states that are stable or nearly so from a larger supercell of 144 atoms at four k-points", "program": "VASP 6.6.1 for the supercells and the alignment of the band edges, and our DFT code for the host's permittivities, gap in HSE06 and competing phases, with our own scripts for the search, the relaxations and the size correction", "known_error": "As it's run here, against 45 measured levels of 3d metals on a site (19 in Si or Ge), this method was 0.21 eV off on average, or 17% of the gap (101% at worst), and mostly too high, where guessing mid-gap is 24% off. Any that it didn't find in the gap (8) count as at its edge. That missed our pass mark, since it often mistook the change from one guest to another. As it's run here, 30 levels of 3d metals were 0.19 eV from measured ones on average, or 22% of their mean depth, and mostly too high. Any that it didn't find in the gap (1) count as at its edge. The tests of the method as it's run here weren't blind: the calculation, and our rules for which values count, were refined after results on those cases had been seen, though nothing was fitted to them. With earlier builds and no larger supercell, a blind test passed our mark on 28 levels of Ti to Cu, nearly all in tetrahedral semiconductors, whose depths were 0.18 eV from measured ones on average (21% of the mean depth), though both in gaps of over 3.5 eV were 0.8 eV too high. Formation energies were checked only for 8 interstitial 3d metals in Si, and were 0.43 eV (16%) from measured ones on average, and mostly too low.", "formation_energies": "They are VASP's, all lowered by 0.04 eV, which is our DFT code's difference from it on single points at a charge of 0, each with its own elements. That is because VASP's PAW files here are lighter."}, "values": {"host_band_gap_in_HSE06_eV": 1.62, "stable_charges": [1, 0], "transition_levels": [{"charges": "+1/0", "below_conduction_band_eV": 1.56}], "formation_energy_with_fermi_level_at_valence_band_top_eV": {"+1": 1.15, "0": 1.21, "-1": 2.83}, "formation_energy_with_fermi_level_in_mid_gap_eV": 1.21, "growth_for_these_energies": {"favours_the_defect": "most", "chemical_potentials_from_elements_at_0_K_eV": {"V": -2.31, "Ge": 0.0}, "in_equilibrium_with": ["the phases into which the crystal would decompose, in its place", "elemental Ge", "solid GeS₂ from the Materials Project", "solid V₃S₄ from the Materials Project"]}, "unpaired_electrons": {"+1": 2, "0": 3}}, "bader_charges": {"method": "Bader's partition of r²SCAN+rVV10's density in our DFT code, on VASP's structures and spins, in units of e. They are usually much smaller than formal charges.", "by_the_cell's_charge": {"+1": {"guest": 1.43, "atom_that_it_replaces": 0.86, "nearest_neighbours": [{"element": "S", "count": 4, "mean_charge": -0.9, "in_the_perfect_crystal": -0.86}]}, "0": {"guest": 1.27, "atom_that_it_replaces": 0.86, "nearest_neighbours": [{"element": "Ge", "count": 2, "mean_charge": 0.74, "in_the_perfect_crystal": 0.83}, {"element": "S", "count": 4, "mean_charge": -0.94, "in_the_perfect_crystal": -0.86}]}}}, "second_code": {"method": "Our DFT code repeated the stable states in r²SCAN+rVV10 as single points on VASP's structures and spins, with its own PAW files and its own energies of the elements. It then searched each for a lower electronic state, with the spin free and the atoms held. The structures, the band edges, any change in a larger supercell and any hydrogen-like estimate are taken from the first calculation, so those aren't checked.", "levels_above_valence_band": {"(+1/0)": {"difference_as_percent_of_the_gap": 0.2}}, "formation_energy_from_the_elements_in_mid_gap": {"VASP_eV": -1.06, "dft_eV": -1.1, "difference_as_percent": -3.9}, "search_by_charge": {"+1": "It found no state more than 0.05 eV lower.", "0": "It found no state more than 0.05 eV lower."}}}, "HSE06": {"method": {"name": "HSE06 supercell at one k-point, with the atoms relaxed from where r²SCAN+rVV10 left them after a search in PBEsol, and corrected for its size, with r²SCAN+rVV10's changes of energy in a larger supercell of 144 atoms at four k-points", "program": "Our DFT code, after the semilocal runs in VASP 6.6.1, with our own scripts for the search, the relaxations and the size correction", "known_error": "As it's run here, against 45 measured levels of 3d metals on a site (19 in Si or Ge), this method was 0.18 eV off on average, or 16% of the gap (101% at worst), where guessing mid-gap is 24% off. Any that it didn't find in the gap (7) count as at its edge. That missed our pass mark, since it often mistook the change from one guest to another. As it's run here, 30 levels of 3d metals were 0.18 eV from measured ones on average, or 21% of their mean depth. Any that it didn't find in the gap (5) count as at its edge. The tests of the method as it's run here weren't blind: the calculation, and our rules for which values count, were refined after results on those cases had been seen, though nothing was fitted to them."}, "values": {"host_band_gap_eV": 1.64, "stable_charges": null, "transition_levels": [{"charges": "0/-1", "above_valence_band_eV": null, "below_conduction_band_eV": null}]}}, "DD-RSH-CAM": {"method": {"name": "DD-RSH-CAM supercell at one k-point, with the atoms relaxed from where r²SCAN+rVV10 left them after a search in PBEsol, and corrected for its size, with r²SCAN+rVV10's changes of energy in a larger supercell of 144 atoms at four k-points", "program": "Our DFT code, after the semilocal runs in VASP 6.6.1, with our own scripts for the search, the relaxations and the size correction", "known_error": "As it's run here, against 42 measured levels of 3d metals on a site (19 in Si or Ge), this method was 0.23 eV off on average, or 19% of the gap (89% at worst), where guessing mid-gap is 24% off. Any that it didn't find in the gap (7) count as at its edge. That missed our pass mark, since it often mistook the change from one guest to another. It gave no value for 3 more. As it's run here, 27 levels of 3d metals were 0.44 eV from measured ones on average, or 51% of their mean depth. We count that as a miss. Any that it didn't find in the gap (7) count as at its edge. It gave no value for 3 more, which may be the harder ones. The tests of the method as it's run here weren't blind: the calculation, and our rules for which values count, were refined after results on those cases had been seen, though nothing was fitted to them."}, "values": {"host_band_gap_eV": 1.57, "stable_charges": [0], "transition_levels": []}}}, "formation_energy_from_the_elements_in_mid_gap": {"about": "The guest comes from its element at 0 K, and any atom that it replaces returns to its own, so no compound limits their chemical potentials. The Fermi level is in the middle of HSE06's gap, and each method has its own lowest charge there. The elements have r²SCAN's structures and magnetic orders in each method, but for weak moments and moves worth under 0.05 eV, and any change that r²SCAN found in a larger supercell is added in each. Unless it's noted otherwise, the r²SCAN and rev-vdW-DF2 values are VASP's, shifted by our DFT code's difference from it on single points in r²SCAN. The HSE06 value comes from the same code and supercells as its levels, with no dispersion forces. The rev-vdW-DF2 value comes from single points in VASP on r²SCAN's structures and spins, at each charge within 0.5 eV of the lowest in r²SCAN. HSE06's and rev-vdW-DF2's formation energies haven't been checked against measurements.", "r²SCAN+rVV10": {"program": "VASP, shifted towards our DFT code", "charge": 0, "energy_eV": -1.1}, "HSE06": {"no_value": "It isn't settled in this method."}, "rev-vdW-DF2": {"program": "VASP, shifted towards our DFT code", "charge": 0, "energy_eV": 0.05}, "agreement": {"on_the_sign": "too near zero to tell", "spread_eV": 1.15, "spread_as_percent_of_the_mean_size": 200}}, "explaining_quantities": {"about": "These are for the first supercell, and the charges that came out stable, except those whose energy is only an estimate. Each functional relaxes from the last one's structure, and stops once it's predicted to gain under 8 meV more (16 in r²SCAN, after its first step), so distances may be a few hundredths of an Å off its own minimum, or still the last one's. One k-point can split bonds that should be equal, by as much as 6% for a soft centre in a narrow gap, and so a splitting of that size doesn't show a real distortion. A guest's move off its site may be false too. Orbitals are Kohn–Sham ones at the supercell's one k-point, which misses the band edges, and count from that functional's own valence-band top with no correction for the cell's charge, so they aren't transition levels. The nearest atoms needn't all be bonded.", "host_band_edges_on_r²SCAN+rVV10's_structure_with_the_mean_potentials_aligned": {"r²SCAN+rVV10": {"valence_band_top_eV": 0.0, "conduction_band_bottom_eV": 1.24}, "HSE06": {"valence_band_top_eV": -0.19, "conduction_band_bottom_eV": 1.43}}, "host_static_permittivity_in_r²SCAN_principal_values": [16.8, 17.2, 20.9], "r²SCAN+rVV10": {"moments_and_shares": "within VASP's atomic spheres", "nearest_atoms_of_the_replaced_atom_Å": {"S": [2.44, 2.44, 2.45]}, "by_charge": {"+1": {"nearest_atoms_Å": {"S": [2.37, 2.38, 2.38, 2.54]}, "guest_off_its_site_Å": 0.68, "largest_move_of_a_host_atom_Å": 0.76, "the_cell's_moment_μB": 2, "moment_on_the_guest_μB": 2.01, "highest_filled_orbital": {"eV": -0.24, "percent_on_the_guest": 7}, "lowest_empty_orbital": {"eV": 0.04, "percent_on_the_guest": 67}}, "0": {"nearest_atoms_Å": {"S": [2.47, 2.47, 2.54, 2.57], "Ge": [2.95, 2.95]}, "guest_off_its_site_Å": 0.74, "largest_move_of_a_host_atom_Å": 0.63, "the_cell's_moment_μB": 3, "moment_on_the_guest_μB": 2.49, "highest_filled_orbital": {"eV": -0.05, "percent_on_the_guest": 63}, "lowest_empty_orbital": {"eV": 1.3, "percent_on_the_guest": 5}}}}, "HSE06": {"moments_and_shares": "Hirshfeld's and Voronoi's, in our DFT code", "nearest_atoms_of_the_replaced_atom_Å": {"S": [2.43, 2.44, 2.44]}, "by_charge": {"0": {"is_settled": false, "nearest_atoms_Å": {"S": [2.47, 2.47, 2.55, 2.57], "Ge": [2.99, 3.0]}, "guest_off_its_site_Å": 0.73, "largest_move_of_a_host_atom_Å": 0.6, "the_cell's_moment_μB": 3, "moment_on_the_guest_μB": 2.69, "highest_filled_orbital": {"eV": -0.2, "percent_on_the_guest": 2}, "lowest_empty_orbital": {"eV": 1.72, "percent_on_the_guest": 2}}, "-1": {"is_settled": false, "nearest_atoms_Å": {"S": [2.46, 2.46, 2.54, 2.59], "Ge": [2.8, 2.82]}, "guest_off_its_site_Å": 0.79, "largest_move_of_a_host_atom_Å": 0.64, "the_cell's_moment_μB": 2, "moment_on_the_guest_μB": 2.54, "highest_filled_orbital": {"eV": 0.96, "percent_on_the_guest": 7}, "lowest_empty_orbital": {"eV": 1.67, "percent_on_the_guest": 5}}}}, "DD-RSH-CAM": {"moments_and_shares": "Hirshfeld's and Voronoi's, in our DFT code", "nearest_atoms_of_the_replaced_atom_Å": {"S": [2.44, 2.44, 2.45]}, "by_charge": {"0": {"nearest_atoms_Å": {"S": [2.49, 2.49, 2.59, 2.6], "Ge": [3.03, 3.03]}, "guest_off_its_site_Å": 0.71, "largest_move_of_a_host_atom_Å": 0.55, "the_cell's_moment_μB": 3, "moment_on_the_guest_μB": 2.76, "highest_filled_orbital": {"eV": -0.2, "percent_on_the_guest": 1}, "lowest_empty_orbital": {"eV": 1.68, "percent_on_the_guest": 2}}}}}, "structure": {"host": {"relaxed_in": "r²SCAN+rVV10", "relaxed_by": "our DFT code", "cell": {"a": 5.773, "b": 5.773, "c": 11.269, "alpha": 101.96, "beta": 101.63, "gamma": 101.46}, "sites": [["Ge", "2i", 0.1141, 0.2519, 0.1172], ["Ge", "2i", 0.2436, 0.6238, 0.6297], ["Ge", "2i", 0.2426, 0.8629, 0.371], ["Ge", "2i", 0.3783, 0.2491, 0.8775], ["Se", "2i", 0.299, 0.2985, 0.3499], ["S", "2i", 0.1939, 0.2135, 0.657], ["S", "2i", 0.2077, 0.6946, 0.1495], ["S", "2i", 0.2966, 0.8087, 0.8512]], "starting_structure": "an ordered model of a disordered alloy, made by putting other elements into a structure from the Materials Project or the Crystallography Open Database and relaxing it with the learned potential PET-OMat"}, "defect_in_r²SCAN+rVV10": {"supercell_vectors_Å": [[2.353, -11.303, 0.0], [-11.546, -0.059, -0.001], [-3.515, 2.827, -10.665]], "the_16_nearest_atoms_from_the_guest_by_charge_Å": {"+1": [["S", -0.13, -2.27, -0.69], ["S", 2.18, 0.64, -0.7], ["S", -0.79, 0.63, -2.15], ["S", 1.02, -0.84, 2.18], ["Ge", -2.4, -0.31, 1.91], ["Ge", -0.21, 2.37, 1.96], ["Ge", -2.54, -2.63, -0.43], ["Ge", 2.06, 3.08, -0.43], ["S", -3.79, 0.71, -0.8], ["S", -1.46, 3.58, -0.77], ["Ge", 3.45, -0.4, 1.93], ["Ge", 2.5, 0.32, -3.1], ["Ge", 0.21, -2.53, -3.1], ["Ge", 1.1, -3.33, 1.96], ["S", -2.55, 2.05, 2.36], ["Ge", 3.24, -2.59, -0.49]], "0": [["S", 2.24, 0.62, -0.81], ["S", -0.1, -2.32, -0.82], ["S", 1.11, -0.93, 2.08], ["S", -0.73, 0.59, -2.4], ["Ge", -2.32, -0.34, 1.79], ["Ge", -0.15, 2.29, 1.85], ["Ge", -2.45, -2.65, -0.58], ["Ge", 2.11, 3.0, -0.56], ["S", -1.39, 3.52, -0.9], ["S", -3.73, 0.66, -0.93], ["S", -2.5, 2.01, 2.28], ["Ge", 3.51, -0.45, 1.78], ["Ge", 1.17, -3.4, 1.84], ["Ge", 2.54, 0.32, -3.2], ["Ge", 0.22, -2.58, -3.21], ["Ge", 3.27, -2.62, -0.62]]}}}, "notes": {"on all the methods": ["Charges from +3 to −1 were calculated, in a supercell of 64 atoms whose images lie 11.5 Å apart. There, at one mean-value k-point, away from Γ, VASP relaxed 146 defect structures with PBEsol, and then, with r²SCAN+rVV10, the best at each charge that the defect held. A relaxation stops, often at its first step in the second functional, once it is predicted to gain under 4 meV more in the first or 8 meV in the second (16 after its first step), and that gain is counted. One that runs out of steps may have up to 50 meV left. The size correction (after Kumagai and Oba) uses a static permittivity of 17 to 21 by axis. Of the structures in PBEsol, 36 began from random distortions on the reported site, at charges of +1, 0 and −1, and six of these came to no usable end. Where PBEsol left other forms near the best there, the lowest few were relaxed in r²SCAN+rVV10 too. Last, two in PBEsol began from the best structure of a nearby charge. That stage found no clearly lower state that is counted. Each of three sites of Ge had its own search through the charges. The numbers here are for the site Ge4, on which the defect costs least in r²SCAN+rVV10, to within 0.05 eV, at a charge of 0. Of the four sites that Ge has, only three were calculated.", "The levels on the other sites are only for information, and are from r²SCAN+rVV10's energies in the first supercell, counted from HSE06's valence-band top. On Ge1 it costs 0.01 eV more in mid-gap, and has (+1/0) at 0.06 eV; (0/−1) at 1.43 eV; (−1/−2) at 1.47 eV. On Ge3 it costs 0.35 eV more in mid-gap, and has (+1/0) at 0.19 eV.", "Only the nearest neighbours are listed, so longer bonds may be left out.", "An element's sites are numbered in the order in which the structure lists them.", "Every value leaves out spin–orbit coupling, which in r²SCAN+rVV10 hardly changes the host's gap.", "The host was relaxed with its symmetry kept. On a coarser k-mesh that both codes took, VASP's gap with the supercell's PAW files differs from our DFT code's in HSE06 by +0.005 eV (+0.3%), and in DD-RSH-CAM by +0.045 eV (+2.9%). The conduction-band bottom is set by our DFT code's gap, so depths below it from VASP's cells would change by as much against VASP's own.", "DD-RSH-CAM's share of exact exchange comes from the electronic permittivity in r²SCAN, and wasn't made self-consistent. Fitted to the screening in the random-phase approximation on r²SCAN's bands, its inverse range is 1.26 Å⁻¹.", "The search can still miss a lower structure. In 91 settled defects of a random sample, twelve further random starting structures at each charge that they held lowered the least energy at some Fermi level by over 0.1 eV in 11, in r²SCAN's first supercell. The median of those falls was 0.4 eV (17% of the gap), and the largest 1.9 eV. Counting unstable charges too, 27 of 424 states fell by over 0.1 eV. This record's values include no such further random structures.", "To scale any error here, 0.1 eV is 6.2% of this crystal's gap in HSE06. The tests and other runs of ours that the methods' notes cite mostly used earlier builds of the programs."], "on r²SCAN+rVV10": ["Aligned by the mean electrostatic potential, HSE06's valence-band top lies 0.19 eV below r²SCAN+rVV10's, and its conduction-band bottom 0.19 eV above r²SCAN+rVV10's, whose gap is 1.24 eV with the supercell's settings. Unless it is said below, a deep level stays put while those edges move, so its depth changes by that edge's shift.", "With r²SCAN+rVV10, VASP also relaxed the states that are stable or nearly so in a larger supercell, of 144 atoms whose images lie 15.3 Å apart, and corrected them likewise. That changed their energies by −0.01 eV at +1, 0.00 eV at 0 and −0.02 eV at −1. In that cell they and the perfect crystal were last relaxed with four k-points in place of one, which by itself changed their energies by up to 0.05 eV, except that a state with a trapped or a widely spread carrier kept one, and takes that change from a state without it. The results include those changes, while the structures are the first cell's. Any other charge takes the change of the nearest one that was repeated. Counting from the valence-band top, the first cell alone gave (+1/0) at 0.05 eV.", "No negative state was found to be stable in the gap (though −1 misses by under 0.01 eV).", "At a charge of +1, with two unpaired electrons and 85% of the atoms' spin on one V, it has 4 S at 2.37 to 2.54 Å, where Ge had 3 S at 2.44 Å, and lies 0.7 Å off the site, and one S atom has moved 0.8 Å towards the defect's site. At a charge of 0, with three unpaired electrons and 90% of the atoms' spin on one V, it has 4 S at 2.47 to 2.57 Å and 2 Ge at 2.95 Å, where Ge had 3 S at 2.44 Å, and lies 0.7 Å off the site.", "These energies put the crystal 27 meV per atom above its competing phases of other formulas, which is within the functional's error, so it is taken as level with them, which narrows the chemical potentials' range or fixes them.", "Where V has a partly filled d or f shell, its levels are less sure, since r²SCAN misplaces such a shell.", "With the Fermi level at the valence-band top, the formation energy is 2.25 eV at a charge of +3. By these runs that charge is never stable, and in a larger cell the defect may not keep it.", "At a charge of −1, where it isn't stable, the last carriers may be the band's own, which only so small a cell holds near the defect. The level (+1/0) lies inside r²SCAN's own valence band, and would leave the gap if it moved with that edge to HSE06's. The level (+1/0) lies so near the valence-band top that the charge +1 may not be stable.", "The chemical potentials rest on energies at 0 K in r²SCAN+rVV10, by our DFT code, of the elements, the host and any competing phases, each relaxed within its symmetry and searched for lower magnetic states in small cells. Those phases were picked from lists of known and predicted crystals by earlier calculations and learned potentials' estimates, so one may have been missed. Unmeasured cells that seem to be only the host with a little of the guest weren't counted."], "on HSE06": ["Our DFT code then relaxed the perfect cell and five of the defect's structures in HSE06, on the same lattice but without dispersion forces. The perfect cell's atoms moved by up to 0.02 Å, which gained 0.02 eV, and the defect's structures were given the same moves beforehand. The valence-band top and the gap of 1.64 eV are HSE06's by our DFT code for the crystal's own cell, whose atoms were relaxed likewise, but on a k-mesh and with its symmetry kept. That widened the gap by 0.02 eV.", "A carrier is widely spread in the hybrid. Such an electron's level is less sure, and for interstitial 3d metals in Si has come out too shallow. The levels beside a charge of −1 aren't settled.", "At each structure's end our DFT code searched for a lower electronic state, with the net spin free. The atoms were held in that search, so it can miss a state that is lower only once they have moved. At a charge of +3 it found a state 0.19 eV lower, with a net moment of 0.0 μB, which isn't counted, since a carrier is in a band or a wide orbital there, which gains too much by exchange with itself in so small a cell.", "With r²SCAN+rVV10, VASP also relaxed the states that are stable or nearly so in a larger supercell, of 144 atoms whose images lie 15.3 Å apart, and corrected them likewise. That changed their energies by −0.01 eV at +1, 0.00 eV at 0 and −0.02 eV at −1. In that cell they and the perfect crystal were last relaxed with four k-points in place of one, which by itself changed their energies by up to 0.05 eV, except that a state with a trapped or a widely spread carrier kept one, and takes that change from a state without it. HSE06 wasn't run in that cell, and its energies at those charges are given the same changes. Any other charge takes the change of the nearest one that was repeated.", "As the Fermi level rises through the gap, the defect's charge seems to go from 0 to −1. (0/−1) isn't settled, and came out 1.62 eV above the valence-band top and 0.02 eV below the conduction-band bottom. No positive state was found to be stable in the gap (though the crossing (+1/0) lies only 0.09 eV inside the valence band).", "Counting from the valence-band top, the study from r²SCAN+rVV10's energies, in HSE06's gap of 1.62 eV on r²SCAN's structure, has (+1/0) at 0.06 eV.", "At a charge of 0, with three unpaired electrons and 89% of the atoms' spin on one V, it has 4 S at 2.47 to 2.57 Å and 2 Ge at 3.00 Å, where Ge had 3 S at 2.43 Å, and lies 0.7 Å off the site. At a charge of −1, with two unpaired electrons and 76% of the atoms' spin on one V, it has 4 S at 2.46 to 2.59 Å and 2 Ge at 2.81 Å, where Ge had 3 S at 2.43 Å, and lies 0.8 Å off the site.", "The defect's own relaxation in HSE06 gained 0.06 eV at +3, 0.02 eV at +1, 0.02 eV at 0 and 0.02 eV at −1. At a charge of −1 a carrier has a wide orbital, which in so small a cell gains up to 0.09 eV too much by exchange with itself, so it may be bound that much less.", "Where V has a partly filled d or f shell, its levels are less sure, since its starting structures and spins come from semilocal functionals, and a hybrid too can misplace such a shell."], "on DD-RSH-CAM": ["Our DFT code then relaxed the perfect cell and five of the defect's structures in DD-RSH-CAM, on the same lattice but without dispersion forces. The perfect cell's atoms moved by up to 0.01 Å, which gained 0.01 eV, and the defect's structures were given the same moves beforehand. The valence-band top and the gap of 1.57 eV are DD-RSH-CAM's by our DFT code for the crystal's own cell, whose atoms were relaxed likewise, but on a k-mesh and with its symmetry kept. That widened the gap by 0.01 eV. DD-RSH-CAM's share of exact exchange falls from 100% at short range to 9% at long range, which is the inverse of the crystal's electronic permittivity, and is half way between at 0.4 Å.", "At each structure's end our DFT code searched for a lower electronic state, with the net spin free. The atoms were held in that search, so it can miss a state that is lower only once they have moved. At a charge of +3 it found a state 0.72 eV lower, with a net moment of 0.0 μB, which isn't counted, since a carrier is in a band or a wide orbital there, which gains too much by exchange with itself in so small a cell.", "With r²SCAN+rVV10, VASP also relaxed the states that are stable or nearly so in a larger supercell, of 144 atoms whose images lie 15.3 Å apart, and corrected them likewise. That changed their energies by −0.01 eV at +1, 0.00 eV at 0 and −0.02 eV at −1. In that cell they and the perfect crystal were last relaxed with four k-points in place of one, which by itself changed their energies by up to 0.05 eV, except that a state with a trapped or a widely spread carrier kept one, and takes that change from a state without it. DD-RSH-CAM wasn't run in that cell, and its energies at those charges are given the same changes. Any other charge takes the change of the nearest one that was repeated.", "The defect is neutral at every Fermi level, with no level found in the gap. No positive state was found to be stable in the gap (though the crossing (+1/0) lies only 0.24 eV inside the valence band). No negative state was found to be stable in the gap.", "Counting from the valence-band top, the study from r²SCAN+rVV10's energies, in HSE06's gap of 1.6 eV, has (+1/0) at 0.06 eV. That puts (+1/0) 1.56 eV below HSE06's conduction-band bottom.", "At a charge of 0, with three unpaired electrons and 91% of the atoms' spin on one V, it has 4 S at 2.49 to 2.60 Å and 2 Ge at 3.03 Å, where Ge had 3 S at 2.44 Å, and lies 0.7 Å off the site.", "In DD-RSH-CAM some of the charge is in a band at a charge of −1, so that state is left out.", "The defect's own relaxation in DD-RSH-CAM gained 0.07 eV at +3, 0.03 eV at +1 and 0.04 eV at 0.", "Where V has a partly filled d or f shell, its levels are less sure, since its starting structures and spins come from semilocal functionals, and a hybrid too can misplace such a shell.", "These further numbers aren't settled. A state at a charge of −1 isn't counted, since some of the charge is in a band. If it is counted, then by DD-RSH-CAM's own states, at +3, +1, 0 and −1, (0/−1) lies 0.06 eV below the conduction-band bottom. The energy of so spread an electron depends on the cell. At its one k-point, the perfect crystal's lowest empty level lies 0.13 eV above the conduction-band bottom, and the electron gains up to 0.15 eV by exchange with itself."]}, "run_times": ["HSE06 single point, with a search for lower states, in our DFT code (64 atoms): 770 s on 8 vCPUs (Intel Xeon).", "HSE06 relaxation, with a search for lower states, in our DFT code, 6 runs (64 atoms): 331 to 3,725 s each on 8 vCPUs (Intel Xeon).", "HSE06 band edges of the host in our DFT code, 2 runs (16 atoms): 30 to 55 s each on 16 vCPUs (AMD EPYC).", "HSE06 relaxation of the host's own cell in our DFT code (16 atoms): 64 s on 8 vCPUs (Intel Xeon).", "DD-RSH-CAM single point, with a search for lower states, in our DFT code (64 atoms): 737 s on 8 vCPUs (Intel Xeon).", "DD-RSH-CAM relaxation, with a search for lower states, in our DFT code, 6 runs (64 atoms): 250 to 5,595 s each on 8 vCPUs (AMD EPYC, Intel Xeon).", "DD-RSH-CAM band edges of the host in our DFT code, 2 runs (16 atoms): 67 to 84 s each on 16 vCPUs (Intel Xeon).", "DD-RSH-CAM relaxation of the host's own cell in our DFT code (16 atoms): 215 s on 8 vCPUs (Intel Xeon).", "HSE06 single point of a reference in our DFT code, 2 runs (1 to 2 atoms): 14 to 18 s each on 8 vCPUs (AMD EPYC).", "r²SCAN+rVV10 single point, with a search for lower states, in our DFT code, 3 runs (64 atoms): 96 to 118 s each on 8 vCPUs (AMD EPYC, Intel Xeon).", "r²SCAN+rVV10 single point of a reference in our DFT code, 2 runs (1 to 2 atoms): 3 s each on 8 vCPUs (AMD EPYC)."]}